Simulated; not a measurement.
{"formula": "Sc2FeSnC", "space_group": "P4/mmm", "property": "orbital make-up of the electronic states", "method": {"name": "r²SCAN, with Löwdin's projections of the states", "program": "our DFT code", "known_error": "In our tests on 61 crystals, our DFT code and VASP agreed within 0.05 eV on a centre and 1 point on a share nine times in ten, but another choice of orbitals often changes a share by 10 to 60% of itself, and typically moves a centre by 0.1 eV, or by 0.3 for an early metal's d and 0.7 for a metal's p."}, "notes": ["Our DFT code projects the states on free atoms' orbitals, made orthogonal by Löwdin's method, and our own script averages over energy, so counts and shares are approximate.", "A shell's centre is the mean energy of the middle 80% of its filled states, over all its element's atoms, and its marks are the means around their 10% and 90% points. Its count includes its share of the bonds, so a formally empty shell has one too.", "Energies are from the Fermi level, and states are counted down to −12 eV, or −17 for Sc 3d, Sn 5s, Sn 5p and C 2p. A shell may have gaps between its marks, so its centre is a mean and needn't be a level. Weight in a distant band can pull a mark far out, and the centre too.", "Densities of states are of both spins, and are converged to about 5%, except beside narrow peaks and in dips. Those at the Fermi level are averaged over about 0.1 eV, so beside a steep edge they take in its tail.", "The rest of the states lies in shells that aren't named, such as most elements' outer s, or in no orbital, as between the atoms. Most metals' empty p shells aren't projected on, so their neighbours' counts and shares take in part of that weight.", "The d shell of Sc is wide enough to take in part of the neighbours' states, so its weight in the filled states and at the Fermi level can be too high.", "These states are calculated without spin–orbit coupling, which would split Sn 5p.", "The remaining notes are on the crystal's structure and ground state.", "r²SCAN puts the magnetic metals Cr, Fe and Co too low in energy beside many of their compounds, so one that has been made can seem unstable, most of all where that element is among its competing phases.", "r²SCAN can give a metal moments that are too large, or that the real one lacks, and can choose the wrong order."], "values": {"filled_shells": {"Sc 3d": {"electrons_per_atom": 1.9, "centre_eV": -2.55, "lower_mark_eV": null, "upper_mark_eV": -0.6}, "Fe 3d": {"electrons_per_atom": 6.6, "centre_eV": -2.9, "lower_mark_eV": -4.9, "upper_mark_eV": -0.9}, "Sn 5s": {"electrons_per_atom": 1.4, "centre_eV": -8.09, "lower_mark_eV": -8.7, "upper_mark_eV": -5.4}, "Sn 5p": {"electrons_per_atom": 3.3, "centre_eV": -2.76, "lower_mark_eV": -4.7, "upper_mark_eV": -1.0}, "C 2p": {"electrons_per_atom": 3.6, "centre_eV": -3.46, "lower_mark_eV": -5.3, "upper_mark_eV": -1.6}}, "states_at_the_fermi_level_per_eV_per_atom": 0.33, "mean_states_per_eV_per_atom_in_ranges_from_the_fermi_level": {"−1.5 to 0 eV": 0.48, "−0.3 to 0 eV": 0.3, "0 to 0.3 eV": 0.43, "0 to 1.5 eV": 0.73}, "shares_at_the_fermi_level_percent": {"Sc 3d": 50, "Fe 3d": 25, "Sn 5p": 12, "C 2p": 6, "Sn 5s": 1, "the rest": 7}, "states_at_the_fermi_level_per_eV_per_atom_of_its_element": {"Sc 3d": 0.41, "Fe 3d": 0.42, "Sn 5s": 0.015, "Sn 5p": 0.19, "C 2p": 0.092}}, "structure": {"cell": {"a": 4.605, "c": 3.896}, "sites": [["Sc", "2e", 0, 0.5, 0.5], ["Fe", "1a", 0, 0, 0], ["Sn", "1c", 0.5, 0.5, 0], ["C", "1b", 0, 0, 0.5]], "relaxed_in": "r²SCAN", "starting_structure": "a calculated one from the Alexandria database"}, "ground_state": {"method": "r²SCAN", "program": "our DFT code", "energy_above_hull_meV_per_atom": 60, "magnetic_order": "antiferromagnetic"}, "notes_on_the_results": {"notes": ["Part of Sc 3d lies far down, among the s bands, which pull its lower mark down to −7.1 eV, so that isn't given as a value.", "Within 1.5 eV of the Fermi level the density of states, per eV and atom and averaged over about 0.1 eV, is highest (1.27) at +1.20 eV. Within 1.5 eV of the Fermi level it is lowest (0.29) at −0.25 eV."]}, "run_times": {"this_property": ["Our DFT code, r²SCAN single point with density of states (10 atoms, 288 k-points, 1,694-point k-mesh for the density of states, spin-polarised): 37 s on 16 vCPUs (AMD EPYC)."]}}